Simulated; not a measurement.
{"formula": "SrGaH4I", "space_group": "C2/m", "property": "refractive index and optical absorption", "method": {"name": "r²SCAN by independent particles, moved to HSE06's gap, without excitons, local fields, phonons or spin–orbit coupling", "program": "dft", "known_error": "In our tests on 54 crystals with direct gaps over 1.2 eV, it missed the refractive index measured below the gap by 3% on average, while Abbe numbers were about a quarter too high, and absorption near the edge was often only half the measured."}, "notes": ["If p, d or f levels of I form a band edge, spin–orbit coupling mixes them, which can brighten a weak or forbidden transition, though not one that parity forbids, and can shrink the spread between polarisations.", "The onsets rest on HSE06's gap, which is too narrow in such halides, and leave out excitons, which lower a real edge and so take back part of that error. In our tests on five, that gap lay from 1.5 eV under the measured edge of absorption to 0.3 above it.", "The remaining notes are on the crystal's structure and ground state.", "The gap in r²SCAN is typically 20 to 30% too narrow, by our tests."], "caution": "Some of these results are doubtful; see the notes after them.", "structure": {"cell": {"a": 12.911, "b": 6.083, "c": 6.711, "beta": 95.25}, "sites": [["Sr", "4i", 0.2127, 0, 0.2372], ["Ga", "4i", 0.0946, 0, 0.7711], ["H", "4i", 0.0233, 0, 0.1901], ["H", "4i", 0.1126, 0, 0.5454], ["H", "8j", 0.1522, 0.2054, 0.8895], ["I", "4i", 0.3711, 0, 0.6573]], "relaxed_in": "r²SCAN", "starting_structure": "a calculated one from the Alexandria database"}, "values": {"refractive_index_at_long_wavelengths": 1.9, "electronic_permittivity": 3.6, "refractive_index_at_589_nm": 1.95, "refractive_index_at_589_nm_by_polarisation": {"at 21° from a": 1.95, "at 26° from c": 1.95, "along b": 1.96}, "birefringence_at_long_wavelengths": 0.012, "birefringence_at_589_nm": 0.01, "abbe_number": 24, "onset_of_direct_absorption_at_1_per_μm_eV": 4.73, "onset_above_band_gap_eV": 0.12, "onset_of_direct_absorption_at_10_per_μm_eV": 5.19, "direct_absorption_at_589_nm_per_μm": 0, "efficiency_of_an_ideal_solar_cell_0.5_μm_thick_by_direct_absorption_percent": 0.0}, "ground_state": {"method": "r²SCAN", "program": "dft", "energy_above_hull_meV_per_atom": 40, "magnetic_order": "none"}, "notes_on_the_results": {"notes": ["Every transition is moved up by 0.56 eV, which makes the least direct gap 4.70 eV, as in HSE06. The band gap in HSE06 is 4.61 eV, and without phonons nothing is absorbed between the two.", "The transition across r²SCAN's least direct gap, at Γ, is weak: its Kane energy 2|p|²/m is 0.25 eV, as a mean over polarisations. The first transition at that point whose mean Kane energy is 1 eV or more lies 0.71 eV higher.", "Some polarisation reaches 1 per μm at 4.70 eV, and at 5.12 eV all of them do, a spread of 0.41 eV. The first polarisation lies at 20° from a and the last along b, 90° apart.", "Up to 12 eV, the mean ε₂, smoothed by 0.1 eV, has a peak of 6.3 at 7.7 eV.", "Spin–orbit coupling, which is left out, narrows the least direct gap by 0.13 eV, and may move the onsets by as much."]}, "run_times": {"this_property": ["HSE06 single point with band energies (14 atoms, 3×3×3 k-mesh, bands at 8 k-points): 7 s on 16 vCPUs (AMD EPYC).", "r²SCAN single point with independent-particle optics (14 atoms, 72 k-points, 36-point k-mesh for the optics, 106 bands, k·p interpolation between the k-points): 84 s on 4 vCPUs (Intel Xeon).", "r²SCAN single point with independent-particle optics (14 atoms, 72 k-points, 1 k-point for the optics, 38 empty bands): 25 s on 4 vCPUs (Intel Xeon).", "Together these used 9.1 vCPU-minutes."]}}